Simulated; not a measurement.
{"formula": "Tl3Sc3PaSe8", "space_group": "R-3m", "property": "magnetic ground state among collinear orders", "method": {"name": "r²SCAN+rVV10", "program": "dft", "known_error": "On compounds of Ce, Yb and the actinides in our tests, it told rightly whether a magnet has a net moment or is an antiferromagnet in 29 of 41, and gave moments to 30 of 43 that have no magnetic order. Its competing phases and elements may have used any of our builds. Put on one zero, their energies agreed within 0.13 meV per atom in nine of ten, but about one magnetic run in fifty ended in another state."}, "notes": ["The moments are spins alone, and a site's is that within a sphere whose radius is about 0.4 of its atom's shortest bond.", "The values with spin–orbit coupling rest on a further run, with no atom moved and the spins started along c. All the others leave it out.", "Few compounds of Pa have been made, so a missing competing phase is likelier than usual.", "A partly filled 5f shell has several states in r²SCAN, and a calculation can end in one that is up to 0.1 eV per atom above the lowest, with another gap and another ranking of the magnetic orders.", "The moments on protactinium are the spins alone, without the orbital moment, which opposes the spin and is usually as large or larger. The real moments on protactinium, and their order, may be quite different, or they may vanish.", "r²SCAN puts the filled 5f levels of protactinium too high and the empty ones too low, so the real gap may be much wider than r²SCAN's.", "The ground state's band edges weren't searched for again with spin–orbit coupling, so its gap with that may be too wide. The ground state's two gaps alone don't show whether spin–orbit coupling has inverted the bands.", "With spin–orbit coupling a gap in r²SCAN+rVV10 is usually too narrow, unless the bands are inverted, so it needn't be nearer the real one than the gap without.", "The nearest spins form triangles, whose three spins can't all be opposed. So a non-collinear order, which this search leaves out, may be lower."], "caution": "Some of these results are doubtful; see the notes after them.", "structure": {"cell": {"a": 7.941, "c": 23.009}, "sites": [["Tl", "9d", 0.5, 0, 0.5], ["Sc", "9e", 0.5, 0, 0], ["Pa", "3a", 0, 0, 0], ["Se", "6c", 0, 0, 0.2686], ["Se", "18h", 0.1595, 0.8405, 0.5994]], "relaxed_in": "r²SCAN+rVV10", "starting_structure": "a calculated one from the Alexandria database"}, "values": {"magnetic_order": "antiferromagnetic", "kind_of_order_is_decided_in_this_method": true, "net_moment_μB_per_formula_unit": 0.0, "site_moments_μB": {"Pa": [0.93, -0.93]}, "with_spin_orbit": {"sizes_of_spin_moments_μB": {"Pa": 0.82}}, "without_it_on_the_same_k_points": {"sizes_of_spin_moments_μB": {"Pa": 0.93}}, "list_of_orders": [{"order": "the ground state's order (spins opposed in 2/3 of the Pa–Pa pairs at 7.94 Å and 2/3 at 8.94 Å)", "energy_meV_per_magnetic_atom": -1.2}, {"order": "spins opposed in 2/3 of the Pa–Pa pairs at 7.94 Å and 1/3 at 8.94 Å", "energy_meV_per_magnetic_atom": -1.1}, {"order": "spins opposed in none of the Pa–Pa pairs at 7.94 Å and all at 8.94 Å", "energy_meV_per_magnetic_atom": -0.3}, {"order": "parallel spins", "energy_meV_per_magnetic_atom": 0}]}, "ground_state": {"method": "r²SCAN+rVV10", "program": "dft", "energy_above_hull_meV_per_atom": 21}, "notes_on_the_results": {"notes": ["By their coarse meshes of k-points, the list's energies can be several meV off.", "Spins are opposed in 2/3 of the Pa–Pa pairs at 7.94 Å and in 2/3 at 8.94 Å. The spins form alternating (012) layers, 5.9 Å apart. With its spins parallel, the net moment is 1.00 μB per formula unit, which counts the spin outside the spheres too. The spins lie 7.9 Å or more apart and hardly couple, so they would be paramagnetic at all but the lowest temperatures.", "This is the lowest state found from five collinear starts. The list's distances and energies, per Pa, are from rougher runs with fewer k-points, on the structure relaxed from parallel spins. With the full k-points, and relaxed only where that promised a gain, this state lies 1.1 meV per Pa below parallel spins. Relaxing this order promised next to no gain, so its structure is the one to which the parallel start relaxed. The list leaves out the state without moments, which lies at +368."]}}